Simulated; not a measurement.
{"formula": "Ni2RhPt", "space_group": "P4/mmm", "property": "orbital make-up of the electronic states", "method": {"name": "r²SCAN, with Löwdin's projections of the states", "program": "our DFT code", "known_error": "In our tests on 61 crystals, our DFT code and VASP agreed within 0.05 eV on a centre and 1 point on a share nine times in ten, but another choice of orbitals often changes a share by 10 to 60% of itself, and typically moves a centre by 0.1 eV, or by 0.3 for an early metal's d and 0.7 for a metal's p."}, "notes": ["Our DFT code projects the states on free atoms' orbitals, made orthogonal by Löwdin's method, and our own script averages over energy, so counts and shares are approximate.", "A shell's centre is the mean energy of the middle 80% of its filled states, over all its element's atoms, and its marks are the means around their 10% and 90% points. Its count includes its share of the bonds, so a formally empty shell has one too.", "Energies are from the Fermi level, and states are counted down to −12 eV. A shell may have gaps between its marks, so its centre is a mean and needn't be a level. Weight in a distant band can pull a mark far out, and the centre too.", "Densities of states are of both spins, and are converged to about 5%, except beside narrow peaks and in dips. Those at the Fermi level are averaged over about 0.1 eV, so beside a steep edge they take in its tail.", "The rest of the states lies in shells that aren't named, such as most elements' outer s, or in no orbital, as between the atoms. Most metals' empty p shells aren't projected on, so their neighbours' counts and shares take in part of that weight.", "These states are calculated without spin–orbit coupling, which would split Pt 5d.", "The remaining notes are on the crystal's structure and ground state.", "The magnetic orders were compared without spin–orbit coupling, which is strong on Rh, and can change which is lowest.", "r²SCAN can give a metal moments that are too large, or that the real one lacks, and can choose the wrong order."], "values": {"filled_shells": {"Ni 3d": {"electrons_per_atom": 8.7, "centre_eV": -2.18, "lower_mark_eV": -4.3, "upper_mark_eV": -0.6}, "Rh 4d": {"electrons_per_atom": 8.3, "centre_eV": -2.91, "lower_mark_eV": -5.1, "upper_mark_eV": -0.6}, "Pt 5d": {"electrons_per_atom": 9.0, "centre_eV": -3.67, "lower_mark_eV": -6.1, "upper_mark_eV": -0.9}}, "states_at_the_fermi_level_per_eV_per_atom": 1.09, "mean_states_per_eV_per_atom_in_ranges_from_the_fermi_level": {"−1.5 to 0 eV": 1.7, "−0.3 to 0 eV": 1.12, "0 to 0.3 eV": 1.02, "0 to 1.5 eV": 0.73}, "shares_at_the_fermi_level_percent": {"Ni 3d": 60, "Rh 4d": 16, "Pt 5d": 15, "the rest": 8}, "states_at_the_fermi_level_per_eV_per_atom_of_its_element": {"Ni 3d": 1.32, "Rh 4d": 0.71, "Pt 5d": 0.67}}, "structure": {"cell": {"a": 2.665, "c": 7.206}, "sites": [["Ni", "2g", 0, 0, 0.2449], ["Rh", "1c", 0.5, 0.5, 0], ["Pt", "1d", 0.5, 0.5, 0.5]], "relaxed_in": "r²SCAN", "starting_structure": "a calculated one from the Alexandria database"}, "ground_state": {"method": "r²SCAN", "program": "our DFT code", "energy_above_hull_meV_per_atom": 32, "magnetic_order": "ferromagnetic"}, "notes_on_the_results": {"notes": ["Within 1.5 eV of the Fermi level the density of states, per eV and atom and averaged over about 0.1 eV, is highest (2.34) at the lower end of that range. Within 1.5 eV of the Fermi level it is lowest (0.27) at the upper end of that range."]}, "run_times": {"this_property": ["Our DFT code, r²SCAN single point with density of states (4 atoms, 845 k-points, 5,625-point k-mesh for the density of states, spin-polarised): 53 s on 4 vCPUs (Intel Xeon)."]}}